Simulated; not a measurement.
{"formula": "AgIn3P2Te2", "space_group": "P-4m2", "property": "point defect", "of": {"defect": "P vacancy"}, "method": {"name": "r²SCAN+rVV10 supercell at one k-point, searched from several starting structures in PBEsol, corrected for its size, and set against HSE06's band edges", "program": "VASP 6.6.1, with our DFT code for the band edges and the permittivity, and pydefect 0.10.1 for the correction", "known_error": "Seven anion vacancies' levels were 0.6 eV from measured ones on average; formation energies were 0.5 eV off for Schottky and Frenkel pairs, nearly all in halides, and a like calculation of neutral oxygen vacancies was 0.8 eV off."}, "notes": ["The remaining notes are on the crystal's structure and ground state.", "The ground state's two gaps alone don't show whether spin–orbit coupling has inverted the bands.", "r²SCAN+rVV10 puts Cu's and Ag's filled d levels too high, so such a compound's gap is typically 0.6 to 1.1 eV too narrow, and can close.", "With spin–orbit coupling a gap in r²SCAN+rVV10 is usually too narrow, unless the bands are inverted, so it needn't be nearer the real one than the gap without."], "caution": "Some of these results are doubtful; see the notes after them.", "structure": {"cell": {"a": 4.301, "c": 12.629}, "sites": [["Ag", "1a", 0, 0, 0], ["In", "1d", 0, 0, 0.5], ["In", "2f", 0.5, 0.5, 0.2755], ["P", "2g", 0, 0.5, 0.3877], ["Te", "2g", 0, 0.5, 0.8642]], "relaxed_in": "r²SCAN+rVV10", "starting_structure": "a calculated one, made by putting other elements into a structure from the Materials Project or the Crystallography Open Database and relaxing it with the learned potential PET-OMat"}, "values": {"host_band_gap_eV": 0.72, "stable_charges": null, "transition_levels": [{"charges": "+1/0", "above_valence_band_eV": null, "below_conduction_band_eV": null}], "formation_energy_with_fermi_level_at_valence_band_top_eV": {"+1": 1.93, "0": 2.64}, "formation_energy_with_fermi_level_in_mid_gap_eV": 2.29, "growth_for_these_energies": {"favours_the_defect": "most", "chemical_potentials_from_elements_at_0_K_eV": {"P": -0.25}, "in_equilibrium_with": ["the phases into which the crystal would decompose, in its place", "elemental Ag", "solid InP from the Materials Project", "solid AgInTe₂ from the Materials Project", "solid InTe (structure by analogy)"]}, "opposite_growth": {"chemical_potentials_from_elements_at_0_K_eV": {"P": -0.03}, "in_equilibrium_with": ["the phases into which the crystal would decompose, in its place", "solid InP from the Materials Project", "solid AgInTe₂ from the Materials Project", "solid Ag₃P₁₁ from the Materials Project", "solid AgIn₅Te₈ from the Materials Project"], "adds_to_formation_energy_eV": 0.23}}, "ground_state": {"method": "r²SCAN+rVV10", "program": "our DFT code", "energy_above_hull_meV_per_atom": 25, "magnetic_order": "none"}, "notes_on_the_results": {"notes": ["Charges from +3 to +1 were calculated, in a supercell of 48 atoms whose images lie 9.6 Å apart. There, at one mean-value k-point, away from Γ, VASP relaxed six defect structures with PBEsol, and then, with r²SCAN+rVV10, the best at each charge that the defect held. A relaxation stops, often at its first step in the second functional, once it is predicted to gain under 4 meV more in the first or 8 meV in the second, and that gain is counted. One that runs out of steps may have up to 50 meV left. The size correction (after Kumagai and Oba) uses a static permittivity of 11.1 to 11.6 by axis, from our DFT code's perturbation theory with r²SCAN. That functional gives this crystal a direct gap of only 0.35 eV, so the permittivity is a rough one, from a coarse k-mesh that avoids the points of high symmetry.", "Aligned by the mean electrostatic potential, HSE06's valence-band top lies 0.27 eV below r²SCAN+rVV10's, and its conduction-band bottom 0.14 eV above r²SCAN+rVV10's, whose gap is 0.32 eV with the supercell's settings. These values leave out spin–orbit coupling, which narrows the ground state's gap by 0.12 eV. Unless it is said below, a deep level stays put while those edges move, so its depth changes by that edge's shift.", "The level (+1/0) is shallow: no supercell had that charge, and a hydrogen-like model with a calculated band mass of 0.084 free-electron masses binds it by under 0.01 eV.", "At a charge of +1, its 4 nearest In (at first 2.58 Å away) move by up to 0.9 Å outwards and 0.6 Å inwards.", "These energies put the crystal 25 meV per atom above its competing phases of other formulas, which is within the functional's error, so it is taken as level with them, which narrows the chemical potentials' range or fixes them.", "No run was made at a charge of 0, so a deeper state there isn't ruled out. No run was made at a negative charge, since the search stops where PBEsol shows no level of the defect's own for more electrons, so such a state isn't ruled out.", "A separate search, for the crystal's doping limits, found this defect lower, with a formation energy at the valence-band top of 3.21 eV at a charge of −1 and 3.86 eV at −2. So which charges are stable isn't settled, nor is any level or energy that this undercuts. With the Fermi level at the conduction-band bottom, Te on P's site and a distant vacancy of Te together cost 0.8 eV less, so there this vacancy may turn into such a pair.", "These numbers aren't settled, and are only for information. The charges that came out stable are +1 and 0. Counted from the valence-band top, the runs put the level (+1/0) at 0.72 eV."]}, "run_times": {"this_property": ["Our DFT code, r²SCAN single point, 2 runs (8 atoms): 6 s (36 k-points) and 9 s (144 k-points) on 4 vCPUs (AMD EPYC 9R45).", "Our DFT code, r²SCAN single point with band energies, 4 runs (8 atoms): from 10 s (100 k-points, bands at 3 k-points) to 29 s (100 k-points, bands at 78 k-points) on 4 vCPUs (Intel Xeon), summing to 65 s.", "Our DFT code, HSE06 single point with band energies (8 atoms, 147 k-points, bands at 4 k-points): 2.3 min on 16 vCPUs (AMD EPYC).", "Our DFT code, HSE06 single point (8 atoms, 147 k-points): 84 s on 16 vCPUs (Intel Xeon).", "Our DFT code, r²SCAN DFPT permittivity and Born charges with their ground state (8 atoms, 36 k-points): 3.2 min on 4 vCPUs (Intel Xeon 6975P-C).", "Our DFT code, r²SCAN DFPT Γ-point phonons with their ground state (8 atoms, 36 k-points): 26 min on 4 vCPUs (Intel Xeon Platinum 8375C).", "pydefect, finite-size charge corrections, 7 runs: 2 to 3 s each on 4 vCPUs, summing to 15 s.", "Its runs, timed or not, include those on the perfect crystal, and any on an element, but not those behind its hull of competing phases."]}}